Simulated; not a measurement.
{"formula": "NaP2", "space_group": "C2/m", "property": "phonon spectrum", "method": {"name": "harmonic phonons by finite displacements in r²SCAN", "program": "The DFT code for the forces and phonopy 4.13 for the interpolation, with our own scripts for the force constants and sums", "known_error": "In our tests of r²SCAN on insulators without moments, the highest optical frequency at Γ, without any longitudinal shift, was typically 1.3% from the measured one (91 crystals) and the entropy at 298 K 1.2% (62), with nine in ten within about 6 and 4%, but one soft polar mode was 30% too low."}, "notes": ["The force constants are from frozen waves at 14 distinct wavevectors, on a superlattice that is at least 13 Å across.", "The LO–TO splitting is from Born charges and ε∞ found by perturbation theory with r²SCAN.", "The optical frequencies at Γ are without the shift of the longitudinal modes.", "The sums over the modes are given whether or not the crystal survives to each temperature, and leave out anharmonicity and thermal expansion.", "An instability between the calculated wavevectors could be missed, as could a weak one to a uniform strain.", "The Debye temperature is that of a Debye spectrum with the same mean frequency, and can lie far from the usual one, which rests on the sound waves.", "The dispersion's lines are in the reciprocal axes of the conventional cell, and run from Γ up to the wave that doubles the primitive cell. A point with * is interpolated, which is least sure for the lowest branches, and can make a real mode imaginary. At ζ = 0 the longitudinal modes have their shift for that direction.", "Wavevectors q are in the reciprocal axes of the conventional cell."], "structure": {"cell": {"a": 12.906, "b": 3.334, "c": 6.016, "beta": 99.01}, "sites": [["Na", "4i", 0.1658, 0, 0.2309], ["P", "4i", 0.135, 0, 0.734], ["P", "4i", 0.4781, 0, 0.3132]], "relaxed_in": "r²SCAN", "starting_structure": "a calculated one from the Open Quantum Materials Database"}, "values": {"has_imaginary_modes": false, "highest_frequency_cm-1": 504, "optical_frequencies_at_gamma_cm-1": [66, 78, 93, 128, 132, 156, 168, 173, 193, 241, 438, 441, 451, 500, 501], "highest_longitudinal_frequency_at_gamma_cm-1": 504, "frequencies_at_zone_boundary_cm-1": {"q = (0, 0, 1/2)": [35, 51, 78, 85, 87, 98, 137, 140, 152, 170, 176, 199, 229, 437, 443, 445, 499, 502], "q = (1, 0, 0)": [48, 64, 77, 79, 84, 105, 115, 138, 149, 173, 184, 204, 230, 437, 444, 445, 502, 503], "q = (1/2, 1/2, 0)": [51, 72, 130, 131, 137, 152, 166, 174, 185, 194, 203, 232, 275, 424, 426, 435, 438, 442], "q = (1, 0, 1/2)": [61, 67, 81, 83, 84, 108, 131, 142, 149, 161, 188, 193, 234, 438, 442, 451, 500, 502], "q = (1/2, 1/2, 1/2)": [104, 107, 127, 131, 135, 153, 157, 166, 170, 191, 204, 227, 273, 421, 424, 435, 439, 442]}, "dispersion_cm-1": {"(ζ, 0, 0)": {"ζ = 0": [0, 0, 0, 66, 78, 93, 132, 134, 156, 168, 193, 216, 241, 438, 441, 451, 501, 503], "ζ = 1/4*": [17, 21, 33, 69, 78, 92, 126, 141, 155, 164, 195, 213, 240, 438, 442, 450, 501, 503], "ζ = 1/2": [33, 40, 62, 76, 80, 89, 120, 150, 153, 158, 198, 205, 236, 437, 443, 448, 501, 503], "ζ = 3/4*": [44, 56, 75, 81, 85, 94, 116, 144, 150, 165, 192, 203, 232, 437, 443, 446, 501, 503], "ζ = 1": [48, 64, 77, 79, 84, 105, 115, 138, 149, 173, 184, 204, 230, 437, 444, 445, 502, 503]}, "(0, ζ, 0)": {"ζ = 0": [0, 0, 0, 66, 78, 119, 128, 132, 156, 168, 173, 193, 241, 438, 449, 451, 500, 501], "ζ = 1/4*": [56, 69, 91, 120, 129, 134, 144, 167, 170, 180, 184, 221, 246, 432, 436, 445, 447, 453], "ζ = 1/2": [52, 71, 129, 132, 137, 152, 166, 174, 181, 198, 201, 232, 275, 424, 426, 435, 438, 442], "ζ = 3/4*": [60, 70, 100, 114, 117, 136, 141, 158, 166, 181, 187, 224, 249, 433, 437, 442, 447, 452], "ζ = 1": [48, 64, 77, 79, 84, 105, 115, 138, 149, 173, 184, 204, 230, 437, 444, 445, 502, 503]}, "(0, 0, ζ)": {"ζ = 0": [0, 0, 0, 66, 78, 93, 132, 139, 156, 168, 174, 214, 241, 438, 441, 451, 501, 502], "ζ = 1/8*": [13, 13, 33, 68, 78, 94, 131, 142, 156, 165, 176, 212, 240, 438, 442, 451, 500, 502], "ζ = 1/4*": [24, 32, 63, 72, 78, 95, 130, 150, 155, 159, 180, 207, 235, 438, 442, 448, 500, 502], "ζ = 3/8*": [32, 46, 78, 78, 84, 97, 130, 150, 153, 161, 180, 202, 231, 437, 443, 446, 499, 502], "ζ = 1/2": [35, 51, 78, 85, 87, 98, 137, 140, 152, 170, 176, 199, 229, 437, 443, 445, 499, 502]}}, "density_of_states": {"bin_width_cm-1": 40, "percent_of_modes": [1, 8, 13, 21, 18, 8, 3, 0, 0, 0, 14, 11, 3]}, "mean_frequency_cm-1": 230, "mean_frequency_by_element_cm-1": {"Na": 135, "P": 277}, "debye_temperature_of_the_mean_frequency_K": 441, "widest_gap_cm-1": 143, "branch_groups": [{"branches": 13, "range_cm-1": [0, 276], "kinetic_energy_percent": {"P": 54, "Na": 46}}, {"branches": 5, "range_cm-1": [419, 504], "kinetic_energy_percent": {"P": 100}}], "zero_point_energy_meV_per_atom": 42.7, "vibrational_free_energy_meV_per_atom": {"50 K": 42, "100 K": 39, "200 K": 24, "298 K": -2, "600 K": -120, "1000 K": -335}, "vibrational_entropy_J_per_K_mol_atoms": {"50 K": 2.7, "100 K": 9.2, "200 K": 20.6, "298 K": 28.9, "600 K": 45.1, "1000 K": 57.6}, "isochoric_heat_capacity_J_per_K_mol_atoms": {"50 K": 5.9, "100 K": 13.0, "200 K": 19.4, "298 K": 22.0, "600 K": 24.1, "1000 K": 24.6}, "isochoric_specific_heat_at_298_K_J_per_g_K": 0.776, "mean_on_site_force_constant_N_per_m": {"Na": 27, "P": 181}, "rms_displacement_along_one_axis_at_298_K_Å": {"Na": 0.162, "P": 0.114}, "rms_displacement_along_one_axis_at_0_K_Å": {"Na": 0.078, "P": 0.055}, "rms_displacement_by_axis_at_298_K_Å": {"Na": {"a": 0.152, "b": 0.159, "c": 0.172}, "P": {"a": 0.113, "b": 0.094, "c": 0.136}}}, "ground_state": {"method": "r²SCAN", "program": "dft", "energy_above_hull_meV_per_atom": 15, "magnetic_order": "none"}, "notes_on_the_results": {"notes": ["The zone's boundary is listed only where a wave doubles the cell. The softest mode there has 64% of its kinetic energy on P and 36% on Na, and moves the atoms mostly along b. Na moves furthest.", "The remaining notes are on the crystal's structure and ground state.", "At its size, the gap in r²SCAN is typically 20 to 40% too narrow, by our tests, and can be under half the real one."]}, "run_times": {"this_property": ["r²SCAN single point, 13 runs (6 atoms, 256 k-points): 18 to 30 s each on 4 vCPUs (Intel Xeon), summing to 4.5 min.", "r²SCAN single point, 94 runs: from 4 s (12 atoms, 128 k-points) to 40 s (24 atoms, 64 k-points) on 16 vCPUs, summing to 26 min.", "r²SCAN DFPT permittivity and Born charges with their ground state (6 atoms, 128 k-points, 432-point k-mesh for the density and further k-points of its own for the field's response): 38 s on 16 vCPUs (Intel Xeon).", "phonopy, phonon spectrum and thermal properties from given force constants (6 atoms): 3 s on 4 vCPUs (Intel Xeon).", "phonopy, phonon density of states from given force constants (6 atoms): 2 s on 4 vCPUs (Intel Xeon).", "phonopy, phonon dispersion from given force constants (6 atoms): 3 s on 4 vCPUs (Intel Xeon).", "Together these used 7.3 vCPU-hours."]}}